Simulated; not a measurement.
{"formula": "La2AgSe", "space_group": "Cmcm", "property": "plasma frequency and Fermi velocity", "method": {"name": "r²SCAN+rVV10", "program": "The DFT code and BoltzTraP2 26.3.1", "known_error": "In our tests on 28 metals, its plasma frequencies missed the measured ones by 13% in the median and were mostly too high, most of all in the magnets Fe and FeSn, at 1.7 and 2.6 times the measured."}, "notes": ["BoltzTraP2 interpolated the bands from 440 irreducible k-points. The sums over the Fermi surface are at 300 K, without spin–orbit coupling. The plasma frequency is Drude's, unscreened. All electrons are taken to have one mean free path λ, which isn't calculated. Correlations that make electrons heavier are left out."], "structure": {"cell": {"a": 4.21, "b": 24.853, "c": 4.386}, "sites": [["La", "4c", 0, 0.0704, 0.25], ["La", "4c", 0, 0.3129, 0.25], ["Ag", "4c", 0, 0.4607, 0.25], ["Se", "4c", 0, 0.1917, 0.25]], "relaxed_in": "r²SCAN+rVV10", "starting_structure": "a calculated one from the Alexandria database"}, "values": {"plasma_frequency_eV": 2.86, "rms_fermi_velocity_1e5_m_per_s": 3.8, "resistivity_times_mean_free_path_1e-16_ohm_m2": 24.0, "lowest_plasma_frequency_eV": 1.53, "highest_plasma_frequency_eV": 3.52, "resistivity_times_mean_free_path_along_best_axis_1e-16_ohm_m2": 16.8, "resistivity_times_mean_free_path_along_worst_axis_1e-16_ohm_m2": 76.2}, "ground_state": {"method": "r²SCAN+rVV10", "program": "dft", "energy_above_hull_meV_per_atom": 34, "magnetic_order": "none"}, "notes_on_the_results": {"notes": ["The plasma frequency is 3.52 eV along c, 3.13 along a and 1.53 along b, with a root mean square of 2.86. On their own k-mesh, these sums have 0.62 states per eV and atom at the Fermi level.", "The resistivity times λ is 16.8 × 10⁻¹⁶ Ω m² along c, 19.2 along a and 76.2 along b, with a harmonic mean of 24.0."]}, "run_times": {"this_property": ["r²SCAN+rVV10 single point with band energies, 5 runs (8 atoms, 200 k-points): from 12 s (bands at 85 k-points) to 26 s (bands at 320 k-points) on 16 vCPUs (AMD EPYC), summing to 98 s.", "BoltzTraP2, band interpolation and Boltzmann transport, 3 runs (8 atoms, 6 bands): from 3 s (85 irreducible k-points) to 4 s (440 irreducible k-points) on 4 vCPUs (AMD EPYC), summing to 10 s.", "Together these used 27 vCPU-minutes."]}}